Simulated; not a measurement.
{"formula": "TlLa3O6", "space_group": "Cmc2_1", "property": "spin–orbit splittings at the band edges", "method": {"name": "r²SCAN with spin–orbit coupling", "program": "dft", "known_error": "In our tests on 11 semiconductors with no atom heavier than tellurium, r²SCAN's split-off energies were typically 5% under the measured ones (in Carrier and Wei, arXiv:cond-mat/0403409), while its gaps are usually too narrow, and its spin splittings have had only one test against measurement (Sakano et al., arXiv:1205.3005)."}, "notes": ["The bands, and so the gap, were made self-consistent with spin–orbit coupling, with no atom moved.", "Coordinates of k are in the reciprocal axes of the conventional cell.", "The remaining notes are on the crystal's structure and ground state.", "The gap in r²SCAN is typically 20 to 30% too narrow, by our tests."], "structure": {"cell": {"a": 9.492, "b": 11.925, "c": 5.889}, "sites": [["Tl", "4a", 0, 0.1786, 0], ["La", "4a", 0, 0.3975, 0.4349], ["La", "8b", 0.1982, 0.1077, 0.483], ["O", "4a", 0, 0.0258, 0.1968], ["O", "4a", 0, 0.2198, 0.6543], ["O", "8b", 0.1595, 0.4855, 0.7106], ["O", "8b", 0.1617, 0.2645, 0.2049]], "relaxed_in": "r²SCAN", "starting_structure": "a calculated one from the Open Quantum Materials Database"}, "values": {"r²SCAN_gap_without_the_coupling_eV": 2.17, "r²SCAN_gap_with_the_coupling_eV": 2.15, "valence_top_at": "near k = (0.04, 0.54, 0)", "conduction_bottom_at": "Γ", "valence_spin_splitting_meV": 60, "conduction_spin_splitting_meV": 0, "conduction_spin_splitting_coefficient_α_eV_Å": "under 0.05"}, "ground_state": {"method": "r²SCAN", "program": "dft", "energy_above_hull_meV_per_atom": 0, "magnetic_order": "none"}, "notes_on_the_results": {"notes": ["Without the coupling, neither edge is a threefold level that lies clear of the other bands, so no split-off energy is given.", "Spins at the valence edge: the band's two branches lie 60 meV apart, with their spins along [1 0 0]. The edge is a valley away from the k-points at which time reversal makes them meet, so it has no linear coefficient. Of such points the band comes nearest to the edge at the zone-boundary point k = (0.5, 0.5, 0), 58 meV lower, near which its branches part by 2αk, with α of 0.19 eV Å along [3 −1 0] and next to nothing across it.", "Spins at the conduction edge: the band's two branches lie within 1 meV of each other. Near Γ they have no splitting that is linear in k, or one with a coefficient under 0.05 eV Å. The fit gives about 0.033, which is too small to be resolved here."]}, "run_times": {"this_property": ["r²SCAN+SOC single point with band energies (20 atoms, 32 k-points, with a search for the band edges over many further k-points): 3.0 min on 16 vCPUs (Intel Xeon)."]}}